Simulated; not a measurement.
{"formula": "Mg4Ag3Zn", "space_group": "R-3m", "property": "Bader charges", "method": {"name": "r²SCAN, with Bader's analysis of the density", "program": "our DFT code", "known_error": "In our tests on over 100 crystals, our DFT code's and VASP's mean charges of an element differed by 0.01 e in the median, and by about 0.3 e at most, in perchlorates, where our DFT code's match a calculation with all the electrons."}, "notes": ["Sites are numbered by element in the order of the structure's list, and are given only where an element's atoms differ by 0.05 e or more.", "A Bader charge is not an oxidation state: in a salt it's usually smaller, and in an alloy it also counts how the atoms share the space.", "Our own script averages the atoms' charges, and gives any maximum of the density on a bond between two like atoms of a non-metal or metalloid to those atoms.", "Electrons between the atoms, as in an electride, count as an atom's unless the density has a maximum there."], "values": {"mean_charges_e": {"Mg": 1.55, "Ag": -1.62, "Zn": -1.34}, "charges_of_unlike_sites_e": {"Ag1": -1.56, "Ag2": -1.65}, "mean_basin_volumes_Å3": {"Mg": 6.3, "Ag": 30.1, "Zn": 27.3}}, "structure": {"cell": {"a": 4.657, "c": 22.828}, "sites": [["Mg", "6c", 0, 0, 0.1252], ["Mg", "6c", 0, 0, 0.3753], ["Ag", "3a", 0, 0, 0], ["Ag", "6c", 0, 0, 0.2502], ["Zn", "3b", 0, 0, 0.5]], "relaxed_in": "r²SCAN", "starting_structure": "a calculated one from the Alexandria database"}, "ground_state": {"method": "r²SCAN", "program": "our DFT code", "energy_above_hull_meV_per_atom": 16, "magnetic_order": "none"}, "run_times": {"this_property": ["Our DFT code, r²SCAN single point with Bader charges (8 atoms, 784 k-points): 19 s on 4 vCPUs (AMD EPYC)."]}}